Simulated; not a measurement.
{"property": "capture of carriers at a defect's level", "host": "4H-SiC", "formula": "SiC", "space_group": "P6_3mc", "defect": "Ti on a site of Si", "symbol": "Ti_Si", "level": "(0/-1)", "lies_on": "the quasi-cubic site of Si", "series": ["Capture at the levels of Ti_Si in 4H-SiC", "Capture at the (0/-1) level of Ti_Si in 4H-SiC, alone and with a neighbouring defect", "Capture at the (0/-1) level of defects on a site of Si in 4H-SiC", "Capture at the (0/-1) level of Ti on a group-IV site, in several hosts"], "method": "Every value is calculated by DFT, and not measured, in our plane-wave PAW DFT code. Each is under its method's name: the screened hybrid HSE06; DD-r²SCAN, which is r²SCAN with a share of 1/ε∞ = 0.151 of unscreened exact exchange; the middle-range hybrid HISS; or plain r²SCAN, whose gap is too narrow. The cell has 160 sites, on r²SCAN's lattice, with a shifted 2×2×2 k-mesh and smooth cutoffs centred on 390 eV (HSE06, DD-r²SCAN, HISS and r²SCAN). Each charge's start came from a search of many sites, shapes and spins in r²SCAN and HSE06, on an earlier build. HSE06 relaxed those starts. To find two states that a downhill path joins, one charge's structure is then given the other charge and relaxed. Each method relaxed both states at those spins, and followed each along the line through the minima, with closed shells kept unpolarised. Lower electronic states were searched for at both minima's structures, and not at the other points. The points take a looser SCF tolerance than the default, which moved a test's energy by under 0.2 meV. Where the carrier leaves its orbital on the defect, the difference of the two curves is extended as a straight line. Levels have Kumagai and Oba's correction (Phys. Rev. B 89, 195205), and count from that method's own band edges. The ions beyond the cell are added, as a second vibration that a point charge displaces, to the relaxation energies, Huang–Rhys factors, light, barriers and cross-sections. Cross-sections follow Alkauskas, Yan and Van de Walle (Phys. Rev. B 90, 075202), on each method's anharmonic curves. All take HSE06's electron–phonon coupling with the bands within 26 meV of the edge, uncorrected for the cell's charge, and a point charge's Sommerfeld factor at HSE06's harmonic mean mass. That analysis is by our own code. There is no spin–orbit coupling, dispersion term, vibrational entropy or narrowing of the gap by vibrations.", "lab_check": {"result": "This kind missed most of the marks that were set before it was compared with measurements. Only its levels passed. The figures are HSE06's, mostly for Si, Ge and GaN, and no gate oxide or silicon nitride was checked.", "levels": "Passed in HSE06 and DD-r²SCAN, and missed in the other two. 55 of 57 were found, and missed by 0.13 eV on average (10% of the gap), and by up to 0.67. DD-r²SCAN's missed by 0.13, HISS's by 0.18 and r²SCAN's by 0.28. Differences within a host missed by 0.14 eV, which is 90% of their mean size, though those over 0.2 eV had the right sign in 93% of pairs. The only three in oxides (Ga₂O₃ and ZnO) were all about 0.4 eV too shallow (34 to 71% of their depth). HSE06's gaps of GaN and AlN are 8% too narrow, and the other hybrids' 5 to 16% too wide. Oxides' gaps may be further off.", "relaxation_energies": "Missed. 20 were too large by 0.17 eV on average (53% of the measured mean), as an offset and not a factor, and the other hybrids' were larger still. In GaN about 0.07 eV of that comes from how the measured ones are defined. Changes within a host were good to 28%, and those over 0.1 eV had the right sign in 96% of pairs. Ten phonon energies were 37% too low, largely as they leave out the ions beyond the cell.", "light": "Missed. All 16 energies were too low, by 0.45 eV on average (17%; DD-r²SCAN's missed by 12% and HISS's by 11%) and by up to 1.3 in ZnO, though changes over 0.2 eV within a host all had the right sign. Ten widths in GaN were within 11% on average, but their order was unreliable.", "cross_sections": "Missed badly. 30 of 44 got a value. The 16 that release under three times their relaxation energy were off by a median factor of 10, and by up to 10⁵. The other 14 were off by a median factor of about 6,000, and by up to 10¹⁰ or more, nearly all too low, as were all 7 at attractive centres.", "barriers": "Missed. The cross-sections' own had a value for only 11, which missed by 0.02 eV on average, or as much as their size. Of the 16 classical barriers on the curves, 8 were under 0.1 eV, and the rest were 0.12 to 2.3 eV. So a high barrier or a small cross-section here doesn't show that the real capture is slow."}, "known_error": "A random sample, of 69 levels of 25 defects, was repeated in HSE06 in a cell about twice as large, at one k-point. In gaps over 2 eV the levels moved by 0.3% of the gap on average, the relaxation energies by 1.5% of their mean and the barriers by 5% of theirs. In narrower gaps those were 1.3%, 7% and 27%, the last mostly in a few cases. Cross-sections typically moved under twofold, but at worst by over 10⁵ (in Ge). By the later, fuller set of those repeats, about one in nine distances between the minima, and one in seven Huang–Rhys factors, moved by 10% or more. Searching 26 crossings in all coordinates changed their barriers by about 20% of their mean, and lowered 5 by over 0.1 eV. In a small cell, VASP's HSE06 repeated 172 sums of the two relaxation energies to 0.3% of their mean in the wider gaps, and to 0.5% in the narrower. In one more it ended in another electronic state, and was 55% higher. A barrier that rests on an extended curve is rough. Searching 61 defects again, with three times the random moves, found a lower state at 7 of their 183 stable charges (4%).", "definitions": "Q is the mass-weighted distance along the straight line from the higher charge's minimum (x = 0) to the lower's (x = 1). A charge's relaxation energy is its energy at the other's structure above its own minimum. Its phonon energy is from the cell's curvature along Q about that minimum, and its Huang–Rhys factor counts the phonons in its relaxation. A barrier on the curves is the least classical energy at which the two states meet, with the carrier at its band's edge. Tunnelling or a crossing off the line can make a real activation energy far lower, and a repulsive centre's field adds to it. Marcus's is (released − λ)²/4λ, for the mean relaxation energy λ, where the two are within twofold. A capture is inverted if it releases more than the final charge's relaxation energy. Light's energies are vertical ones, between the level and that band's edge. They're given where they lie in the gap and both charges keep the carrier on the defect, and don't show that it glows. A width is at half height, for a Gaussian. It takes one vibration along the line for all those in the cell, and so is narrower than they would give wherever soft and stiff ones both take part. A cross-section is for direct capture by many phonons alone, into one final structure, and is the coefficient over √(3kT/m), with the density-of-states mass. It leaves out capture through excited or hydrogen-like states, other vibrations, Auger capture and light, so a real one can be far larger. The carrier is taken to be in its band, though many oxides trap holes by themselves. A host's atom between the sites, with an empty site beside it, has sometimes just swung aside by about 1 Å, with its bonds whole. A small v is a vacancy.", "notes_with_values_in_HSE06_unless_they_name_another_method": ["Some of these results are doubtful; see the notes after them."], "band_gap_eV": {"HSE06": 3.14, "DD-r²SCAN": 3.5, "HISS": 3.68, "r²SCAN": 2.61}, "level_above_valence_band_eV": {"HSE06": 3.0, "DD-r²SCAN": 3.15, "HISS": 3.06, "r²SCAN": 2.73}, "distance_between_the_minima_u½Å": {"HSE06": 0.86, "DD-r²SCAN": 0.85, "HISS": 0.75, "r²SCAN": 0.92}, "longest_move_of_an_atom_Å": {"HSE06": 0.09, "DD-r²SCAN": 0.08, "HISS": 0.08, "r²SCAN": 0.1}, "part_of_each_relaxation_energy_from_ions_beyond_the_cell_eV": 0.09, "states": [{"charge": 0, "net_spin_μB": 0, "structure_in_HSE06": "One Ti lies on a 4-fold site of Si, with 4 C at 1.99 to 2.02 Å.", "relaxation_energy_eV": {"HSE06": 0.41, "DD-r²SCAN": 0.41, "HISS": 0.45, "r²SCAN": 0.35}, "phonon_energy_meV": {"HSE06": 61, "DD-r²SCAN": 62, "HISS": 75, "r²SCAN": 51}, "Huang_Rhys_factor": {"HSE06": 5.9, "DD-r²SCAN": 5.9, "HISS": 5.6, "r²SCAN": 5.7}}, {"charge": -1, "net_spin_μB": 1, "structure_in_HSE06": "One Ti lies on a 4-fold site of Si, with 4 C at 2.02 to 2.12 Å.", "relaxation_is_a_rough_one_from_an_extended_curve_in": "r²SCAN", "relaxation_energy_eV": {"HSE06": 0.38, "DD-r²SCAN": 0.39, "HISS": 0.44, "r²SCAN": 0.26}, "phonon_energy_meV": {"HSE06": 57, "DD-r²SCAN": 58, "HISS": 72, "r²SCAN": 46}, "Huang_Rhys_factor": {"HSE06": 5.8, "DD-r²SCAN": 5.8, "HISS": 5.7, "r²SCAN": 4.5}}], "electron_capture": {"reaction": "Ti_Si(0) + e⁻ → Ti_Si(-1)", "centre": "neutral", "energy_released_eV": {"HSE06": 0.14, "DD-r²SCAN": 0.36, "HISS": 0.62, "r²SCAN": -0.13}, "barrier_on_the_curves_eV": {"HSE06": 0.04, "DD-r²SCAN": 0.0, "HISS": 0.02}, "Marcus's_barrier_eV": {"HSE06": 0.04, "DD-r²SCAN": 0.0, "HISS": 0.02, "r²SCAN": 0.15}, "emitted_light_eV": {"HISS": 0.17}, "absorbed_light_that_frees_the_carrier_eV": {"HSE06": 0.55, "DD-r²SCAN": 0.76, "HISS": 1.07, "r²SCAN": 0.22}, "direct_multiphonon_cross_section_at_300_K_cm²": {"HSE06": 2.4e-17, "DD-r²SCAN": 1e-16, "HISS": 5.9e-17, "r²SCAN": 7.7e-20}, "its_range_among_the_hybrids_in_decades": 0.6, "in_HSE06": {"coupling_eV_per_u½Å": 0.0088, "coupling_taken_at": "Ti_Si(-1)", "Sommerfeld_factor_at_300_K": 1.0, "coefficient_at_300_K_cm³_per_s": 4.8e-10, "cross_section_cm²": {"150 K": 3.4e-17, "450 K": 2e-17}, "its_activation_energy_near_300_K_eV": -0.01}}, "hole_capture": {"reaction": "Ti_Si(-1) + h⁺ → Ti_Si(0)", "centre": "attractive", "energy_released_eV": {"HSE06": 3.0, "DD-r²SCAN": 3.15, "HISS": 3.06, "r²SCAN": 2.73}, "barrier_on_the_curves_eV": {"HSE06": "over 2.5", "DD-r²SCAN": "over 2.5", "HISS": "over 2.5", "r²SCAN": "over 2.5"}, "Marcus's_barrier_eV": {"HSE06": "over 2.5", "DD-r²SCAN": "over 2.5", "HISS": "over 2.5", "r²SCAN": "over 2.5"}, "emitted_light_eV": {"HSE06": 2.59, "DD-r²SCAN": 2.74, "HISS": 2.61, "r²SCAN": 2.39}, "its_width_at_0_K_eV": {"HSE06": 0.41, "DD-r²SCAN": 0.41, "HISS": 0.45, "r²SCAN": 0.37}, "absorbed_light_that_frees_the_carrier_eV": {"HISS": 3.51}, "doubts_on_the_cross_section": "In HSE06 the capture releases over three times its relaxation energy, where one vibration gives far too little, and other routes usually take over. An attractive centre often captures much faster through its hydrogen-like states.", "direct_multiphonon_cross_section_at_300_K_cm²": {"HSE06": "under 1e-24", "DD-r²SCAN": "under 1e-24", "HISS": "under 1e-24", "r²SCAN": "under 1e-24"}, "in_HSE06": {"coupling_eV_per_u½Å": 0.011, "coupling_taken_at": "Ti_Si(-1)", "Sommerfeld_factor_at_300_K": 13.0}}, "agreement_between_methods": {"the_level_lies": {"in the gap's upper half": "HSE06, DD-r²SCAN and HISS", "outside the gap": "r²SCAN"}, "the_lower_barrier_on_the_curves_is": {"the electron's": "HSE06, DD-r²SCAN, HISS and r²SCAN"}, "the_electron's_capture_is": {"not inverted": "HSE06, DD-r²SCAN and r²SCAN", "inverted": "HISS"}, "the_hole's_capture_is": {"inverted": "HSE06, DD-r²SCAN, HISS and r²SCAN"}, "range_of_λ_among_the_hybrids_as_percent_of_its_mean": 14}, "atoms_in_HSE06": {"orbital_that_takes_the_carrier": "By Löwdin's projections at x = 0.5 and one k-point, which can make like atoms differ, it has 82% on Ti1 (mostly d), and 2% on the half of the atoms that is furthest from the defect.", "bonds_and_near_distances_that_change_most_Å_from_0_to_-1": ["C4–Ti1 2.018 → 2.116", "C1–Ti1 1.994 → 2.064", "C3–Ti1 1.995 → 2.048", "C3–Si3 1.863 → 1.828", "Si1–C1 1.870 → 1.836", "C1–Si2 1.862 → 1.829"], "columns": "atom | place at x = 0, in Å from the defect's middle | move to x = 1, in Å | moments at x = 0 and 1, in μB | Bader charges likewise", "nearest_atoms": ["Ti1 | 0.00 0.00 0.00 | -0.02 0.04 -0.07 | 0.00 0.77 | 1.89 1.69", "C1 | 0.00 -1.90 -0.61 | 0.01 -0.05 -0.02 | 0.00 0.02 | -2.63 -2.75", "C2 | -1.65 0.95 -0.61 | -0.08 0.03 -0.01 | 0.00 0.01 | -2.63 -2.73", "C3 | 1.65 0.95 -0.61 | 0.07 0.02 -0.02 | 0.00 0.01 | -2.63 -2.74", "C4 | 0.00 0.00 2.02 | -0.01 0.01 0.03 | 0.00 0.02 | -2.64 -2.74", "Si1 | 0.00 -1.80 -2.48 | 0.00 -0.02 0.01 | 0.00 0.01 | 2.86 2.86", "Si2 | 1.55 -2.69 0.05 | -0.01 0.00 -0.01 | 0.00 0.01 | 2.87 2.87", "Si3 | 3.10 0.00 0.06 | 0.01 0.01 0.00 | 0.00 0.01 | 2.87 2.87"]}, "curves_in_HSE06": {"columns": "x | Q in u½Å | the cell's energy in eV above its own minimum, of Ti_Si(0) | of Ti_Si(-1). Brackets mark a point that the curve leaves out, as one charge's electrons are changing their state there or before it, and a dash one that wasn't obtained.", "points": ["-2.66 | -2.29 | 2.611 | –", "-1.98 | -1.71 | 1.411 | –", "-1.32 | -1.14 | 0.611 | –", "-0.66 | -0.56 | 0.146 | (0.651)", "0.00 | 0.00 | 0.000 | 0.292", "0.25 | 0.22 | 0.020 | 0.165", "0.50 | 0.43 | 0.081 | 0.073", "0.75 | 0.65 | 0.180 | 0.018", "1.00 | 0.86 | 0.316 | 0.000", "1.69 | 1.46 | 0.880 | 0.138", "2.45 | 2.11 | 1.782 | 0.594", "3.23 | 2.78 | 3.011 | 1.393", "4.07 | 3.51 | 4.621 | 2.591"]}, "host_crystal": {"primitive_cell_Å": ["3.0779 0.0000 0.0000", "-1.5390 2.6655 0.0000", "0.0000 0.0000 10.0772"], "supercell_matrix": [[0, 4, 0], [2, -1, -1], [-5, -2, 0]], "nearest_image_Å": 12.3, "means_over_directions_in_r²SCAN": {"optical_permittivity": 6.64, "static_permittivity": 10.0, "mean_longitudinal_optical_phonon_meV": 121}, "masses_of_one_band_and_valley_in_HSE06": {"electron": {"density_of_states": 0.35, "harmonic_mean": 0.34}, "hole": {"density_of_states": 1.6, "harmonic_mean": 0.68}}}, "notes_on_the_results": {"notes_with_values_in_HSE06_unless_they_name_another_method": ["In r²SCAN the level lies outside the gap, so one of the two charges would give up its carrier to a band."]}, "run_times": ["HSE06 relaxation and search for lower electronic states in our DFT code, 3 runs (160 atoms): 21 to 41 s each on one H100.", "HSE06 in our DFT code: both charges' relaxations, the points of both curves, and the searches for lower electronic states (160 atoms): 226 s on one H100.", "HSE06 relaxation of the perfect supercell, and band edges in the primitive cell, in our DFT code (160 atoms): 12 s on one H200.", "HSE06 electron–phonon couplings with the band edges in our DFT code (160 atoms): 106 s on one H100.", "DD-r²SCAN in our DFT code: both charges' relaxations, the points of both curves, and the searches for lower electronic states (160 atoms): 267 s on one H100.", "DD-r²SCAN relaxation of the perfect supercell, and band edges in the primitive cell, in our DFT code (160 atoms): 15 s on one H100.", "HISS in our DFT code: both charges' relaxations, the points of both curves, and the searches for lower electronic states (160 atoms): 292 s on one H100.", "HISS relaxation of the perfect supercell, and band edges in the primitive cell, in our DFT code (160 atoms): 33 s on one H200.", "r²SCAN in our DFT code: both charges' relaxations, the points of both curves, and the searches for lower electronic states (160 atoms): 1,393 s on 32 vCPUs (AMD EPYC 9755).", "r²SCAN relaxation of the perfect supercell, and band edges in the primitive cell, in our DFT code (160 atoms): 17 s on 32 vCPUs (AMD EPYC)."]}